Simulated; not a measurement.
{"formula": "CuBr", "space_group": "F-43m", "property": "the electronic and static permittivities, Born charges and optical vibrations at Γ", "method": {"name": "the dielectric response, starting from the crystal as relaxed in B3LYP", "program": "our DFT code", "run_in": "B3LYP", "as_run": ["Our DFT code calculated the response to a field and the vibrations at Γ by perturbation theory in B3LYP, for the relaxed crystal."], "by_quantity": ["birefringence: B3LYP, of the electrons alone, at long wavelengths; in size", "refractive index: B3LYP, of the electrons alone, at long wavelengths"], "in_general": "Perturbation theory gives the electronic permittivity and, except in most magnets, the Born charges. Where it can't take the ground state's functional, another stands in. Harmonic vibrations give the ions' part. Against measurements, r²SCAN's electronic permittivity was typically 5% off (HSE06's 2%), at worst 31% high or 66% low, and the top frequency 3%. Across 120 crystals, r²SCAN's static permittivity was typically 4% off below 20, and 21% above. Our DFT code gives the electrons' response and force constants. A repeat uses VASP. Our own scripts take slopes where runs give only forces or Berry phases, impose symmetry and sum rules, find the modes, and apply Gonze and Lee's formulas."}, "notes": ["Our DFT code calculated the response to a field and the vibrations at Γ by perturbation theory in B3LYP, for the relaxed crystal."], "values": {"electronic_permittivity": 4.07, "static_permittivity": 7.7, "refractive_index": 2.016, "birefringence": 0, "lowest_optical_vibration_at_Γ_in_cm⁻¹": 107, "highest_vibration_at_Γ_without_the_longitudinal_shift_in_cm⁻¹": 107, "highest_vibration_at_Γ_with_the_longitudinal_shift_in_cm⁻¹": 147}, "structure": {"cell": {"a": 5.844}, "sites": [["Cu", "4a", 0, 0, 0], ["Br", "4c", 0.25, 0.25, 0.25]], "relaxed_in": "B3LYP", "starting_structure": "a measured one from the Crystallography Open Database"}, "notes_on_the_results": {"notes": ["Electronic permittivity ε∞, with the ions held: 4.07. Well below the gap and above the vibrations, the mean gives a refractive index of 2.016.", "Born charges in e, as means over directions: Cu +1.21, Br −1.21.", "Static permittivity, with the ions free and the cell held: 7.66. The ions' part comes from the vibration at 107 cm⁻¹, whose kinetic energy is 56% Cu and 44% Br.", "Optical vibrations at Γ, without the longitudinal shift, in cm⁻¹: 107* (×3). Those marked * are infrared-active. With the field that a long polar wave brings, the highest frequency in any direction is 147 cm⁻¹."]}, "run_times": {"this_calculation": ["Our DFT code, B3LYP DFPT Γ-point phonons with their ground state (2 atoms, 9×9×9 k-mesh): 4.8 min on 16 vCPUs (Intel Xeon).", "Our DFT code, B3LYP single point (2 atoms, 6×6×6 k-mesh): 5 s on 16 vCPUs (Intel Xeon).", "Our DFT code, B3LYP DFPT permittivity and Born charges with their ground state (2 atoms, 6×6×6 k-mesh): 1.8 min on 16 vCPUs (Intel Xeon).", "Together these used 1.8 vCPU-hours."]}}